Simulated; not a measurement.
{"formula": "Rb2KIrBr6", "space_group": "Fm-3m", "property": "band gap", "method": {"name": "HSE06, without phonons or spin–orbit coupling, but for the values that name the coupling", "program": "dft", "known_error": "In our tests on nine compounds of Pd, Pt or Ir without moments, none an oxide, fluoride or chloride, HSE06 missed the measured gap by 0.3 eV on average, either way."}, "notes": ["If this gap lies between the filled and the empty d levels of Ir, excitations within that shell can absorb light far below it.", "The change that spin–orbit coupling makes to the gap is from HSE06 made self-consistent with it."], "structure": {"cell": {"a": 10.989}, "sites": [["Rb", "8c", 0.25, 0.25, 0.25], ["K", "4a", 0, 0, 0], ["Ir", "4b", 0.5, 0.5, 0.5], ["Br", "24e", 0.274, 0, 0]], "relaxed_in": "r²SCAN+rVV10", "starting_structure": "a calculated one from the Open Quantum Materials Database"}, "values": {"band_gap_eV": 3.06, "gap_type": "direct", "valence_top_at": "X", "conduction_bottom_at": "X", "least_direct_gap_eV": 3.06, "band_gap_with_spin_orbit_eV": 2.84, "least_direct_gap_with_spin_orbit_eV": 2.84}, "ground_state": {"method": "r²SCAN+rVV10", "program": "dft", "energy_above_hull_meV_per_atom": 47, "band_gap_eV": 2.01, "band_gap_with_spin_orbit_eV": 1.78, "magnetic_order": "none"}, "run_times": {"this_property": ["HSE06 single point with band energies (10 atoms, 3×3×3 k-mesh, bands at 3 k-points): 12 s on 16 vCPUs (Intel Xeon).", "HSE06 single point (10 atoms, 16 k-points): 7 s on 16 vCPUs (Intel Xeon).", "HSE06+SOC single point (10 atoms, 16 k-points): 61 s on 16 vCPUs (Intel Xeon).", "Together these used 21 vCPU-minutes."]}}